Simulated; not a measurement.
{"formula": "K2Ca(TeO3)2", "space_group": "R-3m", "property": "relaxed structure and formation energy", "method": {"name": "r²SCAN", "program": "dft", "known_error": "On oxides and halides in our tests, it missed measured formation enthalpies by 0.07 eV per atom and volumes by 1% on average. Its competing phases and elements may have used any of our builds. Put on one zero, their energies agreed within 0.13 meV per atom in nine of ten, but about one magnetic run in fifty ended in another state."}, "notes": ["A learned potential took the relaxation's first steps, and DFT finished it. No distortion of lower symmetry was looked for, except any that an order of spins or orbitals brings, so the crystal may be unstable against one.", "The values with spin–orbit coupling rest on a further run, with no atom moved. All the others leave it out.", "The hull is built from a list of measured and predicted phases of these elements, in the same method. Most of those were relaxed by a learned potential and then loosely by DFT, which in a few left the potential's cell as it was.", "The formation energy is relative to bcc K, fcc Ca, trigonal Te and O₂ molecules.", "Our list of phases has no other structure of this formula, so none was compared.", "The gap in r²SCAN is typically 20 to 30% too narrow, by our tests."], "values": {"formation_energy_eV_per_atom": -1.831, "energy_above_hull_meV_per_atom": 32, "cohesive_energy_eV_per_atom": 4.14, "band_gap_eV": 4.07, "gap_is_direct": false, "least_direct_gap_eV": 4.11, "density_g_per_cm3": 3.85, "volume_Å3_per_atom": 18.4, "magnetic_order": "none", "formation_energy_with_spin_orbit_eV_per_atom": -1.822, "band_gap_with_spin_orbit_eV": 4.07, "least_direct_gap_with_spin_orbit_eV": 4.11, "dimensions_of_bonding": 3, "is_polar": false, "nearest_neighbours_Å": {"Te–O": 1.86, "Ca–O": 2.37, "K–O": 2.75}, "neighbours": {"K": "9 O (3 at 2.75 and 6 at 3.28 Å) and 1 Te at 3.54 Å [3 more Te at 4.05 Å]", "Ca": "6 O at 2.37 Å [CaO₆ octahedron, angles 83 to 97°]", "Te": "3 O at 1.86 Å and 1 K at 3.54 Å", "O": "1 Te at 1.86 Å, 1 Ca at 2.37 Å and 3 K (1 at 2.75 and 2 at 3.28 Å)"}, "shortest_distances_of_other_pairs_Å": {"K–K": 3.58, "K–Ca": 3.6}, "lowest_mixture_of_other_formulas": [{"formula": "K2TeO3", "space_group": "P2_1/c", "share_of_atoms": 0.545, "formation_energy_eV_per_atom": -1.638, "structure_is_by_analogy": true}, {"formula": "CaTeO3", "space_group": "P4_3", "share_of_atoms": 0.455, "formation_energy_eV_per_atom": -2.134}], "energy_above_that_mixture_meV_per_atom": 32}, "structure": {"cell": {"a": 6.043, "c": 19.194}, "sites": [["K", "6c", 0, 0, 0.1874], ["Ca", "3a", 0, 0, 0], ["Te", "6c", 0, 0, 0.3718], ["O", "18h", 0.1609, 0.8391, 0.587]], "relaxed_in": "r²SCAN", "before_relaxation": {"source": "a calculated one, made by putting other elements into a structure from the Materials Project or the Crystallography Open Database and relaxing it with the learned potential PET-OMat", "space_group": "R-3m", "cell": {"a": 6.136, "c": 19.569}, "sites": [["K", "6c", 0, 0, 0.187], ["Ca", "3a", 0, 0, 0], ["Te", "6c", 0, 0, 0.3712], ["O", "18h", 0.1608, 0.8392, 0.5881]]}}, "notes_on_the_results": {"notes": ["Through its 6 O, Ca shares corners with 6 Te. Through its 3 O, Te shares corners with 3 Ca. That count leaves out K.", "The K₂TeO₃ in the mixture lies 3 meV per atom below a measured form, which is in space group P-3 (COD 2107217).", "No moments survive from a start with parallel spins.", "The band gap is indirect, from the zone-boundary point k = (0, 0.5, 1) to a point near k = (0.32, 0.31, 0.05). The least direct gap lies at a point near k = (0.35, 0.32, 0.08). Here k is in the reciprocal axes of the conventional cell."]}, "run_times": {"relaxation_and_ground_state": ["r²SCAN single point, 3 runs (11 atoms): from 4 s (36 k-points) to 15 s (4×4×4 k-mesh, spin-polarised) on 4 vCPUs (Intel Xeon), summing to 30 s.", "r²SCAN relaxation (11 atoms, 4×4×4 k-mesh, 5 steps): 7 s on 4 vCPUs (AMD EPYC 9R45).", "r²SCAN single point with band energies, 3 runs (11 atoms, 4×4×4 k-mesh): from 10 s (bands at 49 k-points) to 12 s (bands at 44 k-points) on 4 vCPUs, summing to 32 s.", "r²SCAN+SOC single point with band energies (11 atoms, 36 k-points, bands at 12 k-points): 21 s on 4 vCPUs (Intel Xeon Platinum 8488C).", "Together these used 6.0 vCPU-minutes."]}}